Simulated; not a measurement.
{"material": "amorphous As₃₀S₇₀", "nominal_atomic_percent": {"As": 30.0, "S": 70.0}, "how_its_cells_were_made": "A learned potential (a NEP) cooled 6 melts of about 100 atoms (starting temperature 1200 K) at 0.7 K/ps, under 0.3 GPa, and another, PET-MAD, annealed them. VASP, in r²SCAN+rVV10 without spin, then relaxed each glass's atoms and volume at 0 K. The melts were cooled under a load, which was chosen to bring six trial glasses near their measured densities. So fast a quench leaves more disorder than a real glass has, and the composition may really crystallise or unmix.", "cell": "Number 2 of 6. One cell's values scatter about the glass's.", "atoms_in_the_cell": {"As": 30, "S": 70}, "structure": {"method": "A learned potential's quench, last relaxed in r²SCAN+rVV10 by our DFT code.", "cubic_cell_side_angstrom": 13.936, "positions_angstrom": {"As": [[8.59, 0.13, 6.88], [0.84, 6.7, 10.42], [2.03, 2.37, 2.37], [3.78, 7.45, 12.44], [9.67, 2.66, 12.73], [12.14, 1.8, 6.18], [5.04, 2.04, 8.52], [5.63, 10.78, 0.64], [1.41, 0.51, 4.91], [11.59, 8.41, 1.41], [11.34, 9.53, 12.04], [5.84, 7.3, 2.8], [5.22, 12.72, 11.17], [4.98, 5.44, 9.72], [1.15, 5.42, 7.02], [11.24, 3.26, 8.99], [1.78, 12.02, 6.96], [2.64, 11.72, 0.44], [3.93, 9.96, 10.03], [1.89, 5.51, 0.88], [11.6, 13.48, 12.56], [8.6, 11.56, 2.09], [0.59, 9.4, 2.09], [2.23, 8.58, 6.17], [7.47, 0.57, 0.24], [8.08, 7.79, 5.67], [9.81, 11.03, 7.15], [0.77, 0.22, 12.39], [8.11, 4.95, 9.92], [5.49, 12.55, 7.76]], "S": [[11.55, 1.13, 8.28], [5.43, 7.41, 10.86], [0.39, 4.93, 9.05], [0.94, 3.49, 0.73], [1.86, 1.43, 9.7], [10.33, 11.97, 10.09], [13.06, 0.69, 13.86], [12.53, 9.58, 3.12], [0.37, 0.94, 2.95], [10.77, 9.56, 5.72], [4.15, 4.88, 0.72], [6.53, 10.82, 2.67], [12.46, 7.73, 7.83], [13.49, 7.03, 6.29], [0.33, 12.47, 5.25], [2.77, 6.97, 7.64], [4.15, 0.39, 7.26], [6.82, 0.45, 2.39], [6.71, 5.73, 8.28], [8.52, 13.55, 3.16], [4.25, 9.61, 6.28], [3.25, 12.17, 10.17], [11.0, 10.28, 0.2], [11.46, 6.27, 11.1], [8.76, 1.86, 5.35], [9.43, 8.07, 8.83], [0.68, 2.17, 11.16], [3.48, 13.21, 2.0], [5.53, 2.73, 4.87], [10.7, 5.01, 0.82], [0.49, 11.38, 1.01], [6.3, 3.98, 10.93], [13.64, 7.99, 0.51], [8.14, 12.35, 13.92], [0.23, 4.68, 3.88], [3.64, 9.97, 1.49], [13.27, 12.9, 11.15], [3.48, 11.3, 5.44], [0.47, 1.9, 6.43], [11.58, 3.67, 13.49], [7.46, 7.74, 1.25], [10.97, 4.27, 2.74], [5.13, 5.1, 2.47], [5.88, 10.53, 11.06], [6.95, 12.74, 6.04], [11.8, 3.94, 6.85], [10.6, 1.23, 11.28], [3.8, 1.81, 10.45], [1.66, 5.93, 3.17], [9.26, 9.31, 4.36], [9.44, 10.42, 11.11], [4.48, 4.16, 5.78], [7.31, 3.06, 6.08], [7.36, 6.27, 4.12], [13.29, 5.76, 11.9], [10.49, 7.46, 12.46], [9.76, 6.3, 5.95], [10.29, 12.89, 5.93], [12.25, 5.53, 3.7], [10.43, 6.66, 7.96], [3.33, 1.04, 0.96], [9.54, 1.39, 0.65], [2.61, 9.29, 11.78], [8.93, 3.11, 8.88], [2.49, 5.69, 11.6], [6.6, 13.52, 9.49], [1.21, 10.0, 7.7], [3.46, 3.38, 7.45], [11.53, 11.17, 8.63], [6.56, 8.81, 13.7]]}}, "density": {"method": "The volume that VASP's r²SCAN+rVV10 gave after the learned potential's quench.", "known_error": "It was about 4% under the measured density in 32 chalcogenide glasses and films.", "g_per_cm3": 2.76}, "thermal_conductivity": {"method": "Calculated by the harmonic theory of Allen and Feldman, in r²SCAN+rVV10 without spin, by our plane-wave PAW DFT code. That relaxed the cell's atoms again at its volume, to 0.003 eV/Å, and found its force constants by perturbation theory, at 300 eV and Γ. They were interpolated to 4×4×4 wavevectors, with the long-ranged forces of the Born charges. A mode's diffusivity sums its couplings to the others by the heat flux, and we gave that sum's delta function a Gaussian's standard deviation of 0.58 meV, which is four spacings of the lower half of the modes. The modes have Bose–Einstein statistics, and the structure is frozen at every temperature. Anharmonicity, the long free paths of sound waves, any electrons' heat and a film's interfaces are left out.", "known_error": "It usually reads low, and it failed its check on changes. For about 35 chalcogenide glasses and films at room temperature, it gave a median of about 0.75 of the measured value, and 0.6 to 1.15 for eight in ten. Most bulk selenides read about 0.7, as did Ge₂Sb₂Te₅, the best-measured film, while one laboratory's films and two Te-rich glasses mostly read high. It followed the changes among bulk Ge–Ga–Se glasses, but among like tellurides it did worse than assuming none. Other temperatures are unchecked, and many such glasses soften or crystallise below 600 K.", "cautions": ["Some of these results are doubtful; see the notes after them."], "at_300_k_w_per_m_k": 0.188, "along_x_y_and_z_at_300_k_w_per_m_k": [0.191, 0.203, 0.169], "by_temperature_w_per_m_k": {"100 K": 0.158, "150 K": 0.173, "200 K": 0.181, "250 K": 0.185, "300 K": 0.188, "400 K": 0.191, "500 K": 0.192, "600 K": 0.193}, "notes_on_the_results": {"cautions": ["In this cell, some interpolated modes away from Γ are imaginary, and are left out."]}}, "dielectric_response": {"method": "Perturbation theory in r²SCAN+rVV10 by our DFT code, on one shifted k-point, with the ions' part from the harmonic modes at Γ. One soft mode can dominate that part in a cell.", "known_error": "These weren't checked against measurements, and defect levels in a quenched cell's gap can inflate them. In 99 chalcogenide cells the electronic constant was a median 6% above that of a method in VASP, and the static one 9%.", "electronic_dielectric_constant": 5.61, "static_dielectric_constant": 7.68, "mean_born_charges_e": {"As": 1.85, "S": -0.79}}, "run_times": ["r²SCAN+rVV10 relaxation, perturbation theory with a field and Allen–Feldman sums in our DFT code (100 atoms): 772 s on 16 vCPUs (AMD EPYC)."]}